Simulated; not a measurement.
{"formula": "MgSn(SO4)3", "space_group": "R3c", "property": "elastic stiffness", "method": {"name": "r²SCAN, from the stresses under small strains with the atoms relaxed, at 0 K", "program": "dft", "known_error": "In our tests of r²SCAN on semiconductors and insulators without moments, the bulk modulus was typically 6% from the measured one (167 crystals), and the shear modulus 4%, mostly too high (57)."}, "notes": ["The values leave out spin–orbit coupling.", "The remaining notes are on the crystal's structure and ground state.", "The gap in r²SCAN is typically 20 to 30% too narrow, by our tests."], "caution": "Some of these results are doubtful; see the notes after them.", "structure": {"cell": {"a": 8.653, "c": 21.857}, "sites": [["Mg", "6a", 0, 0, -0.0047], ["Sn", "6a", 0, 0, 0.208], ["S", "18b", -0.004, 0.2895, 0.1026], ["O", "18b", 0.0249, 0.1915, 0.7677], ["O", "18b", 0.0038, 0.1944, 0.0496], ["O", "18b", 0.1523, 0.4502, 0.8268], ["O", "18b", 0.1534, 0.4625, 0.109]], "relaxed_in": "r²SCAN", "starting_structure": "a calculated one from the Materials Project"}, "values": {"bulk_modulus_GPa": null, "shear_modulus_GPa": null, "young_modulus_GPa": null, "poisson_ratio": null, "elastically_stable": null, "elastic_constants_GPa": null, "density_g_per_cm3": 3.03}, "measured": ["Measured on MgSn(SO4)3 (rhombohedral): density 3.2 g/cm³."], "ground_state": {"method": "r²SCAN", "program": "dft", "energy_above_hull_meV_per_atom": 0, "magnetic_order": "none"}, "notes_on_the_results": {"notes": ["A strain of about 1% moves atoms by up to 0.43 Å, too far for the stresses to be taken as linear in it, so there are no reliable elastic constants. The crystal is very soft along that motion, or unstable. Atoms of the site O3, counting that element's sites in the structure's order, move furthest, one of them roughly along [121], under the strain ε₃ = −1%, ε₄ = +1.5% (x along a and y in the plane of a and b).", "A linear fit to the stresses all the same gives, in GPa, C₁₁ = 161, C₁₂ = 89.9, C₁₃ = 27.3, C₃₃ = 36.1, C₄₄ = 27.8, C₁₄ = −11.4 (atoms relaxed under strains of about 1%, x along a and y in the plane of a and b). Hill's mean of those gives a bulk modulus of 53.7 GPa and a shear modulus of 28.5 GPa. These numbers may be far off, and don't count as results."]}, "run_times": {"this_property": ["r²SCAN relaxation in a fixed cell for the elastic constants, 4 runs (34 atoms, 50 k-points): from 43 s (6 steps) to 81 s (11 steps) on 16 vCPUs (AMD EPYC), summing to 4.5 min."]}}